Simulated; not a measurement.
{"formula": "HgCd2Se3", "space_group": "Cc", "property": "doping limits", "method": {"name": "r²SCAN+rVV10 supercells of the charged native defects, at one k-point, corrected for their size, and set against HSE06's band edges", "program": "VASP 6.6.1, with our DFT code for the band edges and the permittivity, and pydefect 0.10.1 for the correction", "known_error": "Where two crystals' limits differed by 0.75 eV or more, the one with the lower value had reached the higher measured carrier density in 26 of 26 p-type pairs, mostly against three oxides, and 36 of 47 n-type ones, and in wide gaps the limits can be too hopeful by 0.7 eV or more."}, "notes": ["A limit is the Fermi level at which the first of these native defects costs nothing, and says nothing of whether a dopant dissolves or is shallow.", "The remaining notes are on the crystal's structure and ground state.", "With spin–orbit coupling a gap in r²SCAN+rVV10 is usually too narrow, so it needn't be nearer the real one than the gap without."], "caution": "Some of these results are doubtful; see the notes after them.", "structure": {"cell": {"a": 7.488, "b": 12.97, "c": 7.495, "beta": 109.52}, "sites": [["Hg", "4a", 0, 0.0839, 0], ["Cd", "4a", 0.0005, 0.25, 0.5007], ["Cd", "4a", 0.4986, 0.083, 0.5007], ["Se", "4a", 0.3732, 0.4159, 0.1234], ["Se", "4a", 0.3744, 0.2486, 0.627], ["Se", "4a", 0.3773, 0.0836, 0.127]], "relaxed_in": "r²SCAN+rVV10", "starting_structure": "a calculated one from the Alexandria database"}, "values": {"host_band_gap_eV": 0.94, "p_type_limit_above_valence_band_eV": -0.13, "n_type_limit_below_conduction_band_eV": -0.64, "growth_for_these_limits": "the best for each doping"}, "ground_state": {"method": "r²SCAN+rVV10", "program": "our DFT code", "energy_above_hull_meV_per_atom": 12, "magnetic_order": "none"}, "notes_on_the_results": {"notes": ["The limits are from vacancies of Hg, Cd and Se; interstitial Hg, Cd and Se; the antisites Se on Hg, Se on Cd, Hg on Se and Cd on Se. Net charges are in brackets, with any spin. With its electrons paired, each is taken at its usual charges, or, if it has none, at growing charges of both signs, up to one that is too great for it, and beyond 4 only as far as its ions' full charges lead. Unpaired electrons are tried where one of those states has a level for them. A listed state needn't be the defect's stable one anywhere in the gap, and at a high charge may include carriers that the host traps beside it. The supercell has 48 atoms, and its images lie 11.4 Å apart. There, at one mean-value k-point, away from Γ, VASP relaxed 79 defect structures with PBEsol, and then, with r²SCAN+rVV10, each defect's best at each charge that it held. A relaxation stops, often at its first step in the second functional, once it is predicted to gain under 4 meV more in the first or 8 meV in the second, and that gain is counted. One that runs out of steps may have up to 50 meV left. The size correction (after Kumagai and Oba) uses a static permittivity of 12.6 to 13.7 by axis, from our DFT code's perturbation theory with r²SCAN. That functional gives this crystal a direct gap of only 0.48 eV, so the permittivity is a rough one, from a coarse k-mesh that avoids the points of high symmetry.", "Aligned by the mean electrostatic potential, HSE06's valence-band top lies 0.25 eV below r²SCAN+rVV10's, and its conduction-band bottom 0.26 eV above r²SCAN+rVV10's, whose gap is 0.42 eV with the supercell's settings. These values leave out spin–orbit coupling, which narrows the ground state's gap by 0.10 eV. The chemical potentials are bounded by the crystal's competing phases, calculated in our DFT code with r²SCAN+rVV10 at 0 K. Any lower form of its own formula is ignored. These energies put the crystal 12 meV per atom above its competing phases of other formulas, which is within the functional's error, so it is taken as level with them, which narrows the chemical potentials' range or fixes them.", "p-type limit: −0.13 eV, counted from the valence-band top into the gap, and so inside the band. Only with the Fermi level there would interstitial Cd (2+) cost nothing. By HSE06's edges that is too near the edge to tell whether p-type doping is hindered. This is with chemical potentials, counted from the elements at 0 K, of −0.51 eV for Hg, −1.45 eV for Cd and 0.00 eV for Se, in equilibrium with elemental Se, solid CdSe from the Materials Project and solid HgSe from the Materials Project.", "In that growth, with the Fermi level at the valence-band top, the formation energies, in the order in which the donors would pin it, are 0.27 eV for interstitial Cd (2+), 0.39 eV for interstitial Hg (2+), 0.74 eV for the Se vacancy (2+), 0.89 eV for Hg on Se (2+), 0.92 eV for Se on Cd (2+), 1.02 eV for Se on Hg (2+), 2.25 eV for Cd on Se (4+), 1.08 eV for Se on Cd (+, spin 1/2), 1.15 eV for Se on Hg (+, spin 1/2) and 2.33 eV for Cd on Se (2+). Interstitial Cd (2+) has 4 Se at 2.66 to 2.70 Å, 4 Cd at 3.19 to 3.23 Å and 1 Hg at 3.21 Å.", "n-type limit: −0.64 eV, counted from the conduction-band bottom into the gap, and so inside the band. Only with the Fermi level there would the Cd vacancy (2−) cost nothing. This is with chemical potentials, counted from the elements at 0 K, of 0.00 eV for Hg, −0.95 eV for Cd and −0.51 eV for Se, in equilibrium with elemental Hg, solid CdSe from the Materials Project and solid HgSe from the Materials Project.", "In that growth, with the Fermi level at the conduction-band bottom, the formation energies, in the order in which the acceptors would pin it, are 1.28 eV for the Cd vacancy (2−), 1.40 eV for the Hg vacancy (2−), 2.20 eV for the Se vacancy (2−), 3.13 eV for Hg on Se (2−), 8.00 eV for Cd on Se (4−), 4.00 eV for Cd on Se (2−), 2.01 eV for the Se vacancy (−, spin 1/2), 4.20 eV for interstitial Se (2−), 2.52 eV for Hg on Se (−, spin 1/2) and 3.25 eV for Cd on Se (−, spin 1/2). Where a defect costs more at a greater charge, by these energies it never takes that charge with the Fermi level in the gap. For Hg on Se (4−) there is only a rough estimate from PBEsol, by which it would pin the Fermi level later. Around the Cd vacancy (2−), its 4 nearest Se (at first 2.64 Å away) move about 0.3 Å inwards.", "Se on Hg (4+), Se on Hg (3+), Se on Cd (4+), Se on Cd (3+), Hg on Se (4+) and Hg on Se (3+) are left out, since each doesn't hold that charge here, and takes electrons from the valence band or from distant atoms. Interstitial Se (−) and Cd on Se (3−) are left out, since each doesn't hold that charge here, and gives electrons to the conduction band or to distant atoms. Whether a defect holds a charge was tested only in PBEsol or r²SCAN, so a state that is left out might be held with the Fermi level between r²SCAN's band edge and HSE06's. Both limits lie beyond r²SCAN's own band edges, so such a state could pin the Fermi level sooner. A hole or an electron in a wide orbital that is made of a band's own states is taken to move with that band's edge from r²SCAN to HSE06. The formation energies above include that change, which is 1.05 eV for Cd on Se (4−).", "The remaining notes are on the crystal's structure and ground state.", "In r²SCAN+rVV10, a gap as narrow as this crystal's is often half the real one, or less."]}, "run_times": {"this_property": ["Our DFT code, r²SCAN single point, 2 runs (12 atoms): 16 s (3×3×3 k-mesh) and 46 s (5×5×5 k-mesh) on 4 vCPUs (AMD EPYC).", "Our DFT code, r²SCAN single point with band energies (12 atoms, 84 k-points, bands at 136 k-points): 34 s on 16 vCPUs (AMD EPYC).", "Our DFT code, r²SCAN single point with band energies, 2 runs (12 atoms): 28 s (63 k-points, bands at 4 k-points) and 34 s (84 k-points, bands at 5 k-points) on 4 vCPUs (AMD EPYC).", "Our DFT code, HSE06 single point (12 atoms, 60 k-points): 2.1 min on 32 vCPUs (AMD EPYC).", "Our DFT code, r²SCAN DFPT permittivity and Born charges with their ground state (12 atoms, 3×3×3 k-mesh): 4.6 min on 16 vCPUs (AMD EPYC).", "Our DFT code, r²SCAN DFPT Γ-point phonons with their ground state (12 atoms, 3×3×3 k-mesh): 34 min on 16 vCPUs (AMD EPYC).", "pydefect, finite-size charge corrections, 99 runs: 1 to 3 s each on 4 vCPUs (AMD EPYC), summing to 4.0 min.", "Its runs, timed or not, include those on the perfect crystal, and any on an element, but not those behind its hull of competing phases."]}}